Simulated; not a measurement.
{"step": "CHC(O)O* → CC(O)O* + H*", "face": "Ir(100)", "about": "Part of a network of reactions for the thermal atomic layer deposition of Ir on itself. The slab was cut from the crystal at rev-vdW-DF2's lattice (a = 3.859 Å), and is 7.7 Å thick, with its lowest 60% of atoms held. In rev-vdW-DF2 its surface energy is 22% above that of the lowest face that was tried, (111). In rev-vdW-DF2's tests of this slab with Cl, CO and an adatom, a finer k-mesh than the energies' moved an energy of adsorption by up to 0.009 eV (0.5%), a wider cell (where the site was the same) by 0.02 eV (0.9%), and more held layers by 0.06 eV (3.3%), where the percentages are of those energies' mean size. This face is as it was cut. A real clean Ir(100) takes on a denser, nearly hexagonal top layer, which many adsorbates undo, and which wasn't calculated.", "method": "Plane-wave PAW DFT in our DFT code. rev-vdW-DF2 made the structures and vibrations, from starts that learned potentials proposed, and r²SCAN+rVV10, optB88-vdW and RPBE are single points on those structures. optB88-vdW is close kin to rev-vdW-DF2, so their agreement shows little, and RPBE has no dispersion, so it binds large fragments too weakly. A star marks what is adsorbed. Each fragment is alone in its cell on a clean face, where a film that grows is crowded and rough. Energies are electronic, with no zero-point energy unless they say so. The slab is Ir80, with its lowest 48 atoms held, in a cell of 1.19 nm² by 25 Å, with a dipole correction. Its k-mesh is 2×2 shifted for structures and 3×3 shifted for energies, which are extrapolated from a Gaussian smearing of 0.2 eV. Each energy had a search for lower electronic states. rev-vdW-DF2's also tested for a magnet, and the other methods have spin only where it found one. Wavenumbers are with the slab held still, so by the reduced mass the stretch of a bond to one of its atoms is too low, by up to about half where that atom is much the lighter. Reactants and products are each at their lowest found, and apart, from runs that aren't among those timed here. Atoms count as bonded within 1.22 times the sum of their covalent radii plus 0.1 Å, and hollows of different stacking aren't told apart.", "search": "The learned potential PET-MAD began 18 scans and 40 guesses with the bonds half made, and refined the lowest, which it also tried at 24 other places. Another learned potential climbed from 32 copies of the lowest tops. DFT tried 2 of the lowest paths, and a lower one may exist. Moves between sites and conformers are taken to be faster than the step. One calculator jumped between all these structures, which is the likely cause of any warning on its trajectory's energy.", "known_errors": ["Against 15 barriers of small molecules on Ru, Rh, Ir and NiAl, derived from measurements (three are those of functionals that match molecular beams, one of them RPBE), the mean absolute error was 0.41 eV (46% of the mean size) in rev-vdW-DF2, 0.50 (55%) in r²SCAN+rVV10, 0.35 (39%) in optB88-vdW and 0.16 (18%) in RPBE. On average rev-vdW-DF2 put the 7 from the gas 0.56 eV (77%) too low, the 5 splittings on the surface 0.29 eV (31%) too low and the 3 recombinations 0.28 eV (22%) too high. In rev-vdW-DF2, 29 differences between them of over 0.2 eV (0.87 on average) were 58% off, and 86% had the right sign. So rev-vdW-DF2 missed our pass mark (0.2 eV and 25%, with differences under 50% off and 85% right in sign). RPBE met it. Trends between faces are barely tested. No measured case had a halogen, a precursor or a large ligand, or was on Mo or a silicide.", "A random 162 steps were searched again on PET-MAD alone, about three times as hard and from another seed. In rev-vdW-DF2 its top was over 0.1 eV lower (about 14% of a typical barrier) in 24, and that much higher in 11. Only 10 of the lower ones were converged saddles that lead to the products, and those were at most 0.5 eV lower.", "As a test of the program alone, VASP made r²SCAN+rVV10 single points on the same structures for 1099 steps of smaller fragments without spin. Its barriers differed from our DFT code's by a mean 0.004 eV (0.6% of their mean size), and by at most 0.03."], "outcome": "The top is a saddle that was converged on DFT's forces, with a negative curvature along its mode. DFT relaxations from its two sides gave the structures before and after it. Those could stop at 0.05 eV/Å, so either may be a shelf and no true minimum.", "top_above_the_reactants_eV": {"rev-vdW-DF2": 1.05, "r²SCAN+rVV10": 1.03, "optB88-vdW": 1.1, "RPBE": 1.08, "range": "0.07 eV, 7% of their mean size (0.07 eV without RPBE)"}, "reaction_energy_eV": {"rev-vdW-DF2": 0.23, "r²SCAN+rVV10": 0.23, "optB88-vdW": 0.33, "RPBE": 0.13, "range": "0.20 eV, 87% of their mean size (0.10 eV without RPBE)", "signs": "agree"}, "rates": {"about": "By transition-state theory, at kT/h over the highest in free energy of the top and the two sides, with no tunnelling, diffusion or count of equivalent paths. Where two fragments meet, a constant is per site, and is to be multiplied by both coverages. The adsorbate's atoms vibrate harmonically on a rigid slab, with imaginary modes and those under 50 cm⁻¹ raised to that, which understates the entropy of what is loosely bound.", "°C": [200, 300, 400], "forward": {"rev-vdW-DF2_zero_point_change_to_the_top_eV": -0.16, "rev-vdW-DF2_prefactor_over_the_top_at_300_°C_per_s": "1.2e+13", "log10_rate_constant_per_s": {"rev-vdW-DF2": [3.5, 5.2, 6.5], "r²SCAN+rVV10": [3.7, 5.4, 6.6], "optB88-vdW": [2.9, 4.8, 6.1], "RPBE": [3.2, 5.0, 6.3], "range": [0.8, 0.6, 0.5], "range_without_RPBE": [0.8, 0.6, 0.5]}}, "backward": {"rev-vdW-DF2_zero_point_change_to_the_top_eV": 0.0, "rev-vdW-DF2_prefactor_over_the_top_at_300_°C_per_s": "5.6e+12", "log10_rate_constant_per_s": {"rev-vdW-DF2": [4.0, 5.5, 6.6], "r²SCAN+rVV10": [4.1, 5.7, 6.7], "optB88-vdW": [4.6, 6.0, 7.1], "RPBE": [2.7, 4.5, 5.7], "range": [1.9, 1.5, 1.4], "range_without_RPBE": [0.6, 0.5, 0.5]}}}, "in_rev-vdW-DF2": {"apart": {"CHC(O)O*": "C to 2 Ir; O to 2 Ir", "CC(O)O*": "C to 4 Ir; O to 1 Ir", "H*": "H to 2 Ir"}, "along_the_path": {"before": {"eV_against_the_top_on_the_structures_mesh": -1.05, "parting_C1–H2_Å": 1.1, "bonded": "C to 2 Ir; O to 2 Ir"}, "top": {"eV_against_the_top_on_the_structures_mesh": 0.0, "parting_C1–H2_Å": 1.5, "bonded": "C to 2 Ir; H to 1 Ir; O to 2 Ir"}, "after": {"eV_against_the_top_on_the_structures_mesh": -0.75, "parting_C1–H2_Å": 2.88, "bonded": "C to 2 Ir; H to 2 Ir; O to 2 Ir"}}, "at_the_top": {"bonds_to_the_slab_Å": {"C1–Ir(s)": [1.91, 1.99], "H2–Ir(s)": [1.7], "O4–Ir(s)": [2.14, 2.18]}, "own_bonds_Å": {"C1–C3": 1.48, "C3–O4": 1.4, "C3–O5": 1.2}, "bader_charge_e": -0.74, "bader_charges_e": {"C1": -0.29, "H2": 0.04, "C3": 1.51, "O4": -0.93, "O5": -1.06}, "work_function_eV": {"clean": 5.81, "with_it": 6.15}, "d_band_centre_of_the_bonded_atoms_when_clean_eV": -2.02, "largest_move_of_a_slab_atom_Å": 0.19, "wavenumbers_cm-1": "869i 65 157 239 262 310 461 501 582 669 747 855 1050 1749 1790", "structure_Å": "C1 0.00 0.00 1.39; H2 1.13 -0.91 1.74; C3 0.03 1.11 2.37; O4 0.00 2.32 1.67; O5 0.09 1.05 3.57; Ir(s) -1.38 -0.42 0.13; Ir(s) 1.50 -0.43 0.16; Ir(s) -1.41 2.38 0.06; Ir(s) 1.47 2.38 0.06"}}, "run_times": ["a search for a fragment's poses with the learned potential PET-MAD (85 atoms): 479 s on 16 vCPUs (AMD EPYC).", "a search for a step's saddles with the learned potential PET-MAD (85 atoms): 641 s on 16 vCPUs (AMD EPYC).", "rev-vdW-DF2 search for a saddle and its ends in our DFT code, with the learned potential PET-MAD choosing the steps (85 atoms): 714 s on 16 vCPUs (AMD EPYC).", "rev-vdW-DF2 relaxation of a slab in our DFT code (80 atoms): 58 s on 16 vCPUs (Intel Xeon).", "rev-vdW-DF2 single point on a slab in our DFT code, with a search for lower electronic states, 3 runs (80 to 85 atoms): 29 to 641 s each on 16 vCPUs (AMD EPYC).", "r²SCAN+rVV10 single point on a slab in our DFT code, with a search for lower electronic states, 2 runs (80 to 85 atoms): 193 to 293 s each on 16 vCPUs (AMD EPYC).", "optB88-vdW single point on a slab in our DFT code, with a search for lower electronic states, 2 runs (80 to 85 atoms): 49 to 82 s each on 16 vCPUs (AMD EPYC, Intel Xeon).", "RPBE single point on a slab in our DFT code, with a search for lower electronic states, 2 runs (80 to 85 atoms): 56 to 65 s each on 16 vCPUs (AMD EPYC).", "searches for saddles and their ends with a learned potential, and not DFT (85 atoms): 25 s on one shared H100.", "rev-vdW-DF2 force constants of an adsorbate by finite differences in our DFT code (85 atoms): 613 s on 16 vCPUs (AMD EPYC)."]}